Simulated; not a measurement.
{"material": "amorphous Al₄₉Y₂₄Hf₁₈Zr₉ oxide", "nominal_atomic_percent": {"Al": 18.6, "Hf": 6.83, "O": 62.05, "Y": 9.11, "Zr": 3.42}, "how_its_cells_were_made": "The learned potential PET-MAD-S 1.6 cooled 6 melts of about 101 atoms (starting temperature 3600 to 4300 K) at 80 to 94 K/ps, with its pressure corrected to DFT's, to 45% of their starting temperature, and then to 300 K in a few ps. VASP, in r²SCAN+rVV10 without spin, then relaxed each glass's atoms and volume at 0 K. Springs kept the hot anions from pairing. So fast a quench leaves more disorder than a real glass has, and the composition may really crystallise or unmix.", "cells": 6, "density": {"method": "The volume that VASP's r²SCAN+rVV10 gave after the learned potential's quench.", "known_error": "It was 4% from the measured density (root mean square) in 45 oxide glasses and dense films.", "g_per_cm3": 5.15}, "thermal_conductivity": {"method": "Calculated by the harmonic theory of Allen and Feldman, in r²SCAN+rVV10 without spin, by our plane-wave PAW DFT code. That relaxed each cell's atoms again at its volume, to 0.003 eV/Å, and found its force constants by perturbation theory, at 500 eV and Γ. They were interpolated to 4×4×4 wavevectors, with the long-ranged forces of the Born charges. A mode's diffusivity sums its couplings to the others by the heat flux, and we gave that sum's delta function a Gaussian's standard deviation of 1.2 to 1.3 meV, which is four spacings of the lower half of the modes. The modes have Bose–Einstein statistics, and the structure is frozen at every temperature. Anharmonicity, the long free paths of sound waves, any electrons' heat and a film's interfaces are left out.", "known_error": "It usually reads low, and it failed its check on films. For about 55 bulk oxide glasses at room temperature, it gave a median 0.8 of the measured value, and 0.65 to 1.1 for eight in ten. About a quarter of those were measured as diffusivities, which we multiplied by our own heat capacities. For 19 oxide and nitride films the median was 0.8 too, but that range was 0.5 to 1.6, and it predicted the changes between one laboratory's films no better than assuming none. In–Zn and In–Ga–Zn oxides read 0.45 to 0.75, and no oxide of Hf or Zr could be checked. Other temperatures are nearly unchecked, and the cold values can be much lower still, as Si₃N₄'s was at 100 K.", "numerical_tests": "In tests on three to fourteen oxide cells each, other k-points, a higher cutoff or HSE06 moved the value at 300 K by under 2%. Twice the atoms moved Al₂O₃'s by 2%, and SiO₂'s by −1 ± 8%. VASP's force constants, with our own sum, agreed within 3% in two cells.", "cautions": ["Some of these results are doubtful; see the notes after them."], "at_300_k_w_per_m_k": 0.921, "its_standard_error_over_the_cells": 0.02, "by_cell_at_300_k_w_per_m_k": {"1": 0.99, "2": 0.931, "3": 0.899, "4": 0.875, "5": 0.928, "6": 0.904}, "thermal_diffusivity_at_300_k_mm2_per_s": 0.385, "by_temperature_w_per_m_k": {"100 K": 0.416, "150 K": 0.603, "200 K": 0.743, "250 K": 0.846, "300 K": 0.921, "400 K": 1.02, "500 K": 1.07, "600 K": 1.1}, "notes_on_the_results": {"cautions": ["In cell 5, some interpolated modes away from Γ are imaginary, and are left out."]}}, "minimum_thermal_conductivity": {"method": "Cahill and Pohl's formula, for comparison, with the speeds of sound from Voigt's averages of VASP's r²SCAN+rVV10 elastic constants. For those a learned potential proposed how the ions follow a strain.", "known_error": "For about 75 oxides and nitrides, the value at 300 K was a median 1.0 times the measured one, and 0.7 to 1.6 for eight in ten. Such cells' Young's moduli average about a fifth under the measured ones, so the speeds are probably a tenth low.", "longitudinal_and_transverse_speeds_km_per_s": [5.78, 3.05], "at_300_k_w_per_m_k": 1.1, "at_high_temperature_w_per_m_k": 1.2}, "thermodynamics": {"method": "Our harmonic sums over the same r²SCAN+rVV10 modes of our DFT code, at constant volume.", "known_error": "They weren't checked against measurements. They leave out anharmonicity, expansion, the glass transition and the configurational entropy.", "heat_capacity_j_per_g_k": {"100 K": 0.172, "150 K": 0.272, "200 K": 0.353, "250 K": 0.417, "300 K": 0.465, "400 K": 0.529, "500 K": 0.566, "600 K": 0.59}, "vibrational_entropy_at_300_k_j_per_k_and_mole_of_atoms": 17.4, "zero_point_energy_mev_per_atom": 76.7}, "vibrations": {"method": "Our sums over the same harmonic r²SCAN+rVV10 modes and Allen–Feldman diffusivities of our DFT code, with the cells pooled. A participation ratio is 1 where all atoms share a mode's energy equally.", "known_error": "They weren't checked against measurements. In four cells of various glasses, VASP's wavenumbers agreed within about 5 cm⁻¹ (root mean square). So small a cell describes the lowest band poorly, and overstates a localised mode's participation ratio.", "columns": ["per cent of the modes", "their mean diffusivity in mm²/s", "per cent of the conductivity at 300 K", "their mean participation ratio at Γ", "per cent of the infrared intensity at Γ, by the Born charges of every cell"], "by_wavenumber_per_cm": {"0 to 100": [6.5, 0.656, 15.5, 0.19, 1.0], "100 to 200": [15.7, 0.448, 24.5, 0.31, 4.9], "200 to 300": [15.8, 0.386, 19.7, 0.43, 12.0], "300 to 400": [14.4, 0.358, 15.0, 0.41, 15.6], "400 to 500": [13.0, 0.321, 10.6, 0.38, 16.6], "500 to 600": [11.0, 0.291, 6.7, 0.32, 16.9], "600 to 700": [8.5, 0.275, 4.1, 0.28, 13.0], "700 to 800": [8.0, 0.239, 2.6, 0.22, 11.6], "800 to 900": [5.4, 0.214, 1.3, 0.15, 6.4], "900 to 1000": [1.5, 0.089, 0.1, 0.04, 1.9], "1000 to 1100": [0.1, 0.081, 0.0, 0.02, 0.1]}}, "dielectric_response": {"method": "Perturbation theory in r²SCAN+rVV10 by our DFT code, on a shifted 2×2×2 mesh, with the ions' part from the harmonic modes at Γ. One soft mode can dominate that part in a cell, so these are medians over every cell.", "known_error": "These weren't themselves checked against measurements. In 356 oxide cells both constants were a median 2% above those of a method in VASP, whose static constant erred by about 25% against measured oxides. That one was 1.6 to 1.8 times too high for five of nine films with much La or Zr, and only 0.4 to 0.6 of the four highest measured constants, those of Nb₂O₅, SrTa₂O₆, LaLuO₃ and a bismuth borate.", "electronic_dielectric_constant": 3.49, "static_dielectric_constant": 14.9, "mean_born_charges_e": {"Al": 2.81, "Hf": 4.55, "O": -2.16, "Y": 3.77, "Zr": 4.7}}, "run_times": ["r²SCAN+rVV10 relaxation, perturbation theory with a field and Allen–Feldman sums in our DFT code, 6 runs (100 to 103 atoms): 348 to 655 s each on 16 vCPUs (AMD EPYC)."]}